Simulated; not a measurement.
{"formula": "ScCoZn", "space_group": "P-62m", "property": "magnetic ordering temperature, exchange couplings and magnons", "method": {"name": "r²SCAN linear response, with a classical Monte Carlo", "program": "The DFT code and UppASD 6.0.2"}, "notes": ["The spins are turned slightly, with all the electrons free to relax, and the energy is mapped on E = −Σ J e·e over pairs of unit vectors, so a positive J favours parallel spins.", "The model leaves out anisotropy, which can hold a collinear order against a small gain.", "The Curie–Weiss temperature is much rougher than an ordering temperature, and can have the wrong sign where couplings compete.", "A coupling's neighbours are the number of such pairs that an atom of its first site has, on average.", "An element's sites are numbered as they come in the structure.", "The remaining notes are on the crystal's structure and ground state.", "r²SCAN puts the magnetic metals Cr, Fe and Co too low in energy beside many of their compounds, so one that has been made can seem unstable, most of all where that element is among its competing phases.", "r²SCAN can give a metal moments that are too large, or that the real one lacks, and can choose the wrong order."], "caution": "Some of these results are doubtful; see the notes after them.", "values": {"curie_temperature_K": null, "mean_field_temperature_K": null, "curie_weiss_temperature_K": 245, "model_keeps_the_order": false, "magnon_bandwidth_meV": null, "mean_spins_with_what_they_induce_μB": {"Co1": 0.61, "Co2": 0.73}, "chief_couplings": [{"pair": "Co1–Co1", "distance_Å": 3.49, "neighbours": 2, "spins": "parallel", "J_meV": 14.6}, {"pair": "Co1–Co1", "distance_Å": 6.98, "neighbours": 2, "spins": "parallel", "J_meV": -3.5}, {"pair": "Co2–Co2", "distance_Å": 3.49, "neighbours": 2, "spins": "parallel", "J_meV": 33.6}, {"pair": "Co2–Co2", "distance_Å": 3.9, "neighbours": 3, "spins": "parallel", "J_meV": 9.4}, {"pair": "Co2–Co2", "distance_Å": 6.76, "neighbours": 6, "spins": "parallel", "J_meV": -3.1}, {"pair": "Co2–Co2", "distance_Å": 6.98, "neighbours": 2, "spins": "parallel", "J_meV": 10.4}, {"pair": "Co1–Co2", "distance_Å": 4.28, "neighbours": 12, "spins": "opposed", "J_meV": -4.6}]}, "structure": {"cell": {"a": 6.759, "c": 3.492}, "sites": [["Sc", "3f", 0.401, 0, 0], ["Co", "1a", 0, 0, 0], ["Co", "2d", "1/3", "2/3", 0.5], ["Zn", "3g", 0.7443, 0, 0.5]], "relaxed_in": "r²SCAN", "starting_structure": "a calculated one from the Open Quantum Materials Database"}, "ground_state": {"method": "r²SCAN", "program": "dft", "energy_above_hull_meV_per_atom": 142, "magnetic_order": "ferrimagnetic"}, "notes_on_the_results": {"notes": ["In this calculation it is a metal. The moment on Sc (0.19 μB) counts as induced, and not as a spin. Induced moments are by Hirshfeld's partitioning.", "All of one atom's couplings add up to: Co1 +49.4, Co2 +126 meV. In such a sum each counts as positive where it favours this order. The model fades them out between 12 and 24 Å, and each sum is of the faded ones, though the chief couplings are given whole. Couplings that aren't listed change these sums markedly. In the model, parallel spins lie 23 meV per spin above this order, with the structure held.", "Cooled in UppASD, the model ends in a spiral or canted state, 2.4 meV per spin below this order. That gain is 4.6% of the cooled state's energy. In that state the Co1–Co2 pairs at 4.28 Å that are opposed in this order have a mean cosine of −0.66, and the Co2–Co2 pairs at 6.76 Å that are parallel in this order have a mean cosine of +0.16.", "In a classical Monte Carlo (UppASD) the cooled state orders at 230 K, against 473 K in mean field. Since that state isn't the collinear order that was calculated, neither of its temperatures is given as a value. Couplings from small turns may not hold so far from the calculated order, so they suggest only that turning some spins would lower it. Moments this small change their size as they turn, which the model leaves out, so the temperatures may be wrong by a factor of two or more. In a ferrimagnet the Curie–Weiss temperature describes only the susceptibility far above the transition, and says little about the transition itself.", "The response is on a k-mesh of 896 points, with a smearing of 0.1 eV.", "A metal's distant couplings converge slowly. In our test on 142 metals of up to 16 atoms, by the force theorem, a k-mesh 1.5 times as fine, with the couplings faded out by 36 Å, changed the mean-field temperature by a median 1%. It changed those stiffnesses and magnon speeds that we would give as values by a median 3%, and one in ten by over 14%, and it reversed the order's stability against small turns in 9 of the metals."]}, "run_times": {"this_property": ["r²SCAN single point (9 atoms, 128 k-points, spin-polarised, light settings): 10 s on 4 vCPUs (Intel Xeon).", "r²SCAN single point with exchange couplings (9 atoms, 896 k-points, spin-polarised): 15 min on 16 vCPUs (Intel Xeon).", "UppASD, classical Heisenberg Monte Carlo temperature scan with the model's ground state (3 spins and 1,875 couplings per cell, supercells of some thousands of spins): 8.5 min on 4 vCPUs (AMD EPYC).", "Together these used 4.5 vCPU-hours."]}}